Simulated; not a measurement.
{"formula": "SrCaF4", "space_group": "R-3m", "property": "point defect", "of": {"defect": "La on Sr's site"}, "method": {"name": "r²SCAN supercell at one k-point, searched from several starting structures in PBEsol, corrected for its size, and set against HSE06's band edges", "program": "VASP 6.6.1, with our DFT code for the band edges and the permittivity, and pydefect 0.10.1 for the correction"}, "notes": ["Charges from +1 to −1 were calculated, in a supercell of 66 atoms whose images lie 10.5 Å apart. There, at one mean-value k-point, away from Γ, VASP relaxed 13 defect structures with PBEsol, and then, with r²SCAN, the best at each charge that the defect held. A relaxation stops, often at its first step in the second functional, once it is predicted to gain under 4 meV more in the first or 8 meV in the second, and that gain is counted. One that runs out of steps may have up to 50 meV left. The size correction (after Kumagai and Oba) uses a static permittivity of 6.8 to 7.6 by axis.", "Only the nearest neighbours are listed, so longer bonds may be left out.", "The remaining notes are on the crystal's structure and ground state.", "The gap of a halide in r²SCAN is typically 25 to 35% too narrow, by our tests."], "caution": "Some of these results are doubtful; see the notes after them.", "structure": {"cell": {"a": 3.979, "c": 19.408}, "sites": [["Sr", "3a", 0, 0, 0], ["Ca", "3b", 0, 0, 0.5], ["F", "6c", 0, 0, 0.1292], ["F", "6c", 0, 0, 0.3794]], "relaxed_in": "r²SCAN", "starting_structure": "a calculated one from the Alexandria database"}, "values": {"stable_charges": null, "transition_levels": null, "formation_energy_with_fermi_level_at_valence_band_top_eV": null, "formation_energy_with_fermi_level_in_mid_gap_eV": null}, "ground_state": {"method": "r²SCAN", "program": "our DFT code", "energy_above_hull_meV_per_atom": 15, "magnetic_order": "none"}, "notes_on_the_results": {"notes": ["The band edges are HSE06's, by our DFT code, 9.0 eV apart. Aligned by the mean electrostatic potential, HSE06's valence-band top lies 1.04 eV below r²SCAN's, and its conduction-band bottom 0.37 eV above r²SCAN's, whose gap is 7.62 eV with the supercell's settings. Unless it is said below, a deep level stays put while those edges move, so its depth changes by that edge's shift.", "The defect's levels aren't settled, since at a charge of 0 a run didn't finish or didn't settle.", "The study goes on without counting those runs of the defect, so none of the numbers below is settled. As the Fermi level rises through the gap, the defect's charge goes from +1 to 0. (+1/0) lies 6.37 eV above the valence-band top and 2.67 eV below the conduction-band bottom: its electron traps itself on a single La (one with 8 F neighbours). That comes from the closed shell's own orbital, counted from the band edge, which avoids the self-interaction that spreads such a carrier. This level moves with that edge, so HSE06's shift is no part of its depth. A missing state could only deepen the donor level.", "At a charge of +1, it has 8 F at 2.40 Å, where Sr had 8 F at 2.47 to 2.51 Å. At a charge of 0 the defect has the trapped electron. 99% of its orbital is on one La. The La's 8 bonds to F, of 2.40 Å, lengthen by between 0.13 and 0.21 Å.", "Formation energy, not settled: −2.56 eV with the Fermi level in mid-gap (−7.08 eV at the valence-band top and −0.71 eV at the conduction-band bottom), under the conditions of growth that favour the defect most, with chemical potentials, counted from the elements at 0 K, of 0.00 eV for La and −0.70 eV for Sr, in equilibrium with elemental La, solid SrF₂ from the Materials Project and solid LaF₃ from the Materials Project. Where the energy is below zero, the defect would form until it had moved the Fermi level. These energies put the crystal 15 meV per atom above its competing phases of other formulas, which is within the functional's error, so it is taken as level with them, which narrows the chemical potentials' range or fixes them.", "At a charge of 0 the defect can capture a hole from the valence-band top, which frees 6.37 eV. Its luminescence isn't settled, since its levels aren't, so these numbers are only for information. The atoms then move, by 2.4 amu^½ Å in mass-weighted distance, and give 1.80 eV to phonons, so the emission peaks at 4.58 eV. Of that relaxation, 0.67 eV is the correction for the cell's size, mostly for the ions' polarisation beyond it. The motion and its forces are only those within the cell. By the forces that set off that motion, the phonons' mean energy is 45 meV, and so the Huang–Rhys factor is 40. That makes the band 0.67 eV wide at half its height in the cold, and 0.80 eV at 300 K. The two states' parabolas cross 2.9 eV up, which is the classical barrier to capture without light. Any error in HSE06's gap passes into these energies.", "At a charge of 0 at least one starting structure didn't settle, or rearranged the whole cell, and is left out. Where La has a partly filled d or f shell, its levels are less sure, since r²SCAN misplaces such a shell.", "Another form of this crystal is 1 meV per atom lower, so this one may be unstable to a distortion that this supercell can't hold."], "on_the_method": {"known_error": "Twenty donors' levels were 0.15 eV from measured ones on average, but the seven deeper than 0.1 eV were 0.4 off and the worst 1.4; formation energies were 0.5 eV off for Schottky and Frenkel pairs, nearly all in halides, and a like calculation of neutral oxygen vacancies was 0.8 eV off."}}, "run_times": {"this_property": ["Our DFT code, r²SCAN single point (6 atoms, 108 k-points): 5 s on 4 vCPUs (Intel Xeon).", "Our DFT code, HSE06 single point with band energies (6 atoms, 64 k-points, bands at 1 k-point): 9 s on 16 vCPUs (AMD EPYC).", "Our DFT code, r²SCAN single point with band energies (6 atoms, 256 k-points, bands at 4 k-points): 8 s on 4 vCPUs (Intel Xeon).", "Our DFT code, r²SCAN DFPT Γ-point phonons, permittivity and Born charges with their ground state (6 atoms, 108 k-points, further k-points of its own for the field's response): 30 s on 4 vCPUs (Intel Xeon).", "pydefect, finite-size charge corrections, 18 runs: 2 to 3 s each on 4 vCPUs (AMD EPYC), summing to 46 s.", "Its runs, timed or not, include those on the perfect crystal, and any on an element, but not those behind its hull of competing phases."]}}